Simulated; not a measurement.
{"formula": "NaCu2MnBr6", "space_group": "C2/c", "property": "Bader charges", "method": {"name": "r²SCAN+U+rVV10 (U = 1.7 eV on Mn), with Bader's analysis of the density", "program": "our DFT code", "known_error": "In our tests on over 100 crystals, our DFT code's and VASP's mean charges of an element differed by 0.01 e in the median, and by about 0.3 e at most, in perchlorates, where our DFT code's match a calculation with all the electrons."}, "notes": ["Sites are numbered by element in the order of the structure's list, and are given only where an element's atoms differ by 0.05 e or more.", "A Bader charge is not an oxidation state: in a salt it's usually smaller, and in an alloy it also counts how the atoms share the space.", "Our own script averages the atoms' charges, and gives any maximum of the density on a bond between two like atoms of a non-metal or metalloid to those atoms.", "Electrons between the atoms, as in an electride, count as an atom's unless the density has a maximum there.", "The remaining notes are on the crystal's structure and ground state.", "r²SCAN binds monovalent Cu in halides too weakly against divalent Cu and the metal, by 0.3 to 0.5 eV for each Cu atom in our tests against measurement. So it makes the real CuCl, CuBr and CuI unstable, and halides with less Cu too stable.", "r²SCAN+U+rVV10 can choose the wrong magnetic order, or give one to a crystal that really has none."], "caution": "The crystal's structure or ground state is in some doubt; see the notes after the results.", "structure": {"cell": {"a": 12.531, "b": 12.147, "c": 6.839, "beta": 100.05}, "sites": [["Na", "4e", 0, 0.0852, 0.25], ["Cu", "8f", 0.1746, 0.4151, 0.2936], ["Mn", "4e", 0, 0.74, 0.25], ["Br", "8f", 0.1203, 0.2556, 0.0998], ["Br", "8f", 0.1263, 0.0976, 0.6414], ["Br", "8f", 0.1309, 0.4136, 0.6238]], "relaxed_in": "r²SCAN+U+rVV10 (U = 1.7 eV on Mn)", "starting_structure": "a calculated one from the Alexandria database"}, "values": {"mean_charges_e": {"Na": 0.86, "Cu": 0.7, "Mn": 1.36, "Br": -0.6}, "charges_of_unlike_sites_e": {"Br1": -0.61, "Br2": -0.67, "Br3": -0.54}, "mean_basin_volumes_Å3": {"Na": 9.0, "Cu": 14.9, "Mn": 12.2, "Br": 34.2}}, "ground_state": {"method": "r²SCAN+U+rVV10", "program": "our DFT code", "energy_above_hull_meV_per_atom": 52, "magnetic_order": "ferrimagnetic"}, "notes_on_the_results": {"notes": ["The remaining notes are on the crystal's structure and ground state.", "The crystal comes out as a metal with its U, which suits insulators: a U favours moments, and an order of charges or orbitals that would open a gap can be missed."]}, "run_times": {"this_property": ["Our DFT code, r²SCAN+U+rVV10 single point with Bader charges (20 atoms, 192 k-points, spin-polarised): 2.4 min on 16 vCPUs (Intel Xeon)."]}}